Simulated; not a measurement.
{"subject": "Segregation of Ti in place of Si to the coincidence interface of C54 TiSi2(001) with N-terminated wurtzite AlN(000-1)", "series": ["Guests in place of Si at the coincidence interface of C54 TiSi2(001) with N-terminated wurtzite AlN(000-1), in which the guest changes", "Ti in place of Si at the interfaces of TiSi2 (C54), in which the other material or the faces that meet changes"], "method": "Plane-wave PAW r²SCAN, at a cutoff of 510 eV, with no spin–orbit coupling, zero-point energy or entropy. The periodic cell has 153 sites and one guest for every 0.79 nm² of the interface, 9.5 Å from its images. Its size is fixed, and its second interface, whose atoms are held, is 15.0 Å away across the TiSi2. The learned potential PET-MAD proposed forms at the interface from 76 starts. r²SCAN relaxed 8 of those forms, mostly the likeliest to be lowest. The perfect crystal, in a cell of 96 sites, was searched likewise. A guest beside a vacancy wasn't tried, and a large one may lie lower there. Nor was it tried on the sites of the AlN or inside that, where it may lie lower. Relaxations ran to 0.015 eV/Å, looser than the program's default, on 6 k-points with a Gaussian smearing of 0.25 eV. Each energy is a single point on 28 k-points, at a smearing of 0.15 eV, with a search for lower electronic states, extrapolated to no smearing. In those the program solves a few k-points and interpolates to the rest, which isn't its default, and the search's trials take a coarser mesh. The other cells' meshes are about as dense. The other methods are such single points on r²SCAN's lowest structures, scaled to their own volume of TiSi2: PBEsol (480 eV, lengths × 0.996) and RPBE (480 eV, lengths × 1.0114). Neighbours are an element's atoms up to 1.25 times as far as its nearest. A segregation energy is a form's energy less that of the guest's lowest form in the perfect crystal, so a negative one means that the interface binds it. Whether the guest would dissolve or precipitate isn't tested.", "known_errors": "In our tests on 6 cases at interfaces, twice the area moved the lowest segregation energy by 0.04 eV on average (8% of the mean size, and at most 0.11 eV), and the change in the work of separation by 0.07 eV on average (8% of the mean size, and at most 0.18 eV). Harder searches on other potentials found a form over 0.05 eV lower, in the bulk or at the interface, in none of 20 random cases, and on the faces in 4 of 20. None of those tests had a compound wire or SiO2. ", "lab_check": "Too few measurements could be compared to pass or fail our segregation energies at interfaces. Against the only one, a loosely measured enthalpy at Al's interface with Al₂O₃, r²SCAN bound the guest too weakly, by 57% of the measured size.", "clean_interface": {"method": "r²SCAN", "surface_cells_of_wire_and_partner": [4, 9], "angle_between_their_shortest_lattice_vectors_deg": 0.1, "wire_strain_percent": 0, "partner_principal_strains_percent": [2.5, 1.9], "wire_thickness_A": 15.0, "partner_thickness_A": 10.2, "wire_atoms_in_a_full_layer": 12, "wire_atoms_added_at_the_interface": -3, "wires_outer_layers": [{"atoms": 9, "spacing_from_the_partners_first_layer_A": 1.87}], "pairs_across_the_interface": {"Si-Al": {"shortest_A": 2.66, "within_2.78_A": {"pairs_per_nm2": 6.4, "mean_A": 2.73}}, "Si-N": {"shortest_A": 1.81, "within_2.18_A": {"pairs_per_nm2": 7.6, "mean_A": 1.86}}, "Ti-Al": {"shortest_A": 2.98, "within_3.37_A": {"pairs_per_nm2": 11.4, "mean_A": 3.1}}, "Ti-N": {"shortest_A": 2.06, "within_2.77_A": {"pairs_per_nm2": 3.8, "mean_A": 2.1}}}, "work_of_separation_J_m2": 3.67, "parted_face": "The faces keep the interface's own arrangement or number of atoms, so they aren't both perfect.", "work_of_adhesion_against_a_perfect_face_J_m2": 3.33, "work_of_parting_one_layer_within_the_wire_J_m2": 2.98, "found_by": "learned potentials' searches over translations and the number of the wire's formula units, with the lowest forms relaxed in r²SCAN. The orientation and termination were chosen, and the interface was kept sharp.", "antisites": "Unlike atoms of the wire have changed places beside the clean interface, so some may lie on the other element's sites. Sites here are named by their atoms in the clean cell. So a guest or vacancy in such an atom's place is really on the other sublattice, and its binding includes that antisite's removal, while the other element in its place restores the crystal's order."}, "in_the_perfect_crystal": [{"form": "in place of Si", "r²SCAN": {"site_without_the_guest": {"neighbours": "5 Si at a mean 2.66 Å and 5 Ti at a mean 2.67 Å", "Voronoi_volume_A3": 13.9}, "guest_to_neighbours_A": {"Si": [2.6, 2.61, 2.71, 2.71, 2.74, 3.05, 3.05, 3.19, 3.19], "Ti": [2.62, 2.62, 2.77, 2.82, 2.83]}, "guest_Voronoi_volume_A3": 14.4, "largest_move_of_the_host_A": 0.1, "guest_Bader_charge_e": 1.01, "guest_Hirshfeld_moment_muB": 0.0}, "PBEsol": {"guest_Hirshfeld_moment_muB": 0.0}, "RPBE": {"guest_Hirshfeld_moment_muB": 0.0}}], "at_the_interface": [{"form": "in place of Si, 2.9 Å from the plane", "such_places_per_nm2": 1.27, "r²SCAN": {"site_without_the_guest": {"neighbours": "6 Si at a mean 2.73 Å and 4 Ti at a mean 2.79 Å", "Voronoi_volume_A3": 16.1}, "guest_off_that_site_A": 0.41, "guest_to_neighbours_A": {"Si": [2.64, 2.64, 2.65, 2.73, 2.75, 2.85, 2.87, 3.16], "Ti": [2.81, 2.83, 3.0, 3.06]}, "guest_Voronoi_volume_A3": 16.1, "largest_move_of_the_host_A": 0.28, "guest_Bader_charge_e": 1.21, "guest_Hirshfeld_moment_muB": 0.0, "segregation_energy_eV": -2.39}, "PBEsol": {"guest_Hirshfeld_moment_muB": 0.0}, "RPBE": {"guest_Hirshfeld_moment_muB": 0.0}}, {"form": "in place of Si, 2.8 Å from the plane", "such_places_per_nm2": 1.27, "r²SCAN": {"site_without_the_guest": {"neighbours": "6 Si at a mean 2.73 Å and 4 Ti at a mean 2.80 Å", "Voronoi_volume_A3": 16.3}, "guest_off_that_site_A": 0.32, "guest_to_neighbours_A": {"Si": [2.63, 2.64, 2.66, 2.72, 2.76, 2.85, 2.89, 3.15], "Ti": [2.78, 2.83, 3.0, 3.08]}, "guest_Voronoi_volume_A3": 16.1, "largest_move_of_the_host_A": 0.27, "guest_Bader_charge_e": 1.21, "guest_Hirshfeld_moment_muB": 0.0, "segregation_energy_eV": -2.3}}, {"form": "in place of Si, 2.7 Å from the plane", "such_places_per_nm2": 1.27, "r²SCAN": {"site_without_the_guest": {"neighbours": "5 Si at a mean 2.63 Å and 4 Ti at a mean 2.69 Å", "Voronoi_volume_A3": 15.5}, "guest_off_that_site_A": 0.92, "guest_to_neighbours_A": {"Si": [2.61, 2.61, 2.67, 2.72, 2.79, 2.86, 2.9, 3.11], "Ti": [2.82, 2.82, 3.02, 3.09]}, "guest_Voronoi_volume_A3": 16.2, "largest_move_of_the_host_A": 1.05, "guest_Bader_charge_e": 1.2, "guest_Hirshfeld_moment_muB": 0.0, "segregation_energy_eV": -1.81}}, {"form": "in place of Si, 2.7 Å from the plane", "such_places_per_nm2": 1.27, "r²SCAN": {"site_without_the_guest": {"neighbours": "5 Si at a mean 2.62 Å and 4 Ti at a mean 2.69 Å", "Voronoi_volume_A3": 15.4}, "guest_off_that_site_A": 0.92, "guest_to_neighbours_A": {"Si": [2.6, 2.63, 2.67, 2.72, 2.81, 2.88, 2.9, 3.09], "Ti": [2.8, 2.82, 3.02, 3.1]}, "guest_Voronoi_volume_A3": 16.3, "largest_move_of_the_host_A": 1.08, "guest_Bader_charge_e": 1.2, "guest_Hirshfeld_moment_muB": 0.0, "segregation_energy_eV": -1.77}}, {"form": "in place of Si, 1.0 Å from the plane", "such_places_per_nm2": 1.27, "r²SCAN": {"site_without_the_guest": {"neighbours": "1 N at a mean 1.82 Å, 2 Ti at a mean 2.51 Å and 2 Si at a mean 2.67 Å", "Voronoi_volume_A3": 15.7}, "guest_off_that_site_A": 1.13, "guest_to_neighbours_A": {"N": [2.09], "Si": [2.57, 2.57, 2.64, 2.68, 3.1], "Ti": [2.65]}, "guest_Voronoi_volume_A3": 16.3, "largest_move_of_the_host_A": 0.27, "guest_Bader_charge_e": 1.2, "guest_Hirshfeld_moment_muB": 0.36, "segregation_energy_eV": -1.44}}, {"form": "in place of Si, 1.1 Å from the plane", "such_places_per_nm2": 1.27, "r²SCAN": {"site_without_the_guest": {"neighbours": "1 N at a mean 1.81 Å, 3 Ti at a mean 2.64 Å and 2 Si at a mean 2.73 Å", "Voronoi_volume_A3": 15.4}, "guest_off_that_site_A": 1.15, "guest_to_neighbours_A": {"N": [2.09], "Si": [2.55, 2.58, 2.61, 2.69, 3.05], "Ti": [2.6], "Al": [2.87, 3.21, 3.49]}, "guest_Voronoi_volume_A3": 15.9, "largest_move_of_the_host_A": 0.3, "guest_Bader_charge_e": 1.18, "guest_Hirshfeld_moment_muB": 0.48, "segregation_energy_eV": -1.18}}, {"form": "in place of Si, 1.0 Å from the plane (the roomiest site)", "such_places_per_nm2": 1.27, "r²SCAN": {"site_without_the_guest": {"neighbours": "1 N at a mean 1.90 Å, 2 Si at a mean 2.52 Å and 4 Ti at a mean 2.83 Å", "Voronoi_volume_A3": 16.5}, "guest_to_neighbours_A": {"N": [2.05], "Si": [2.47, 2.6, 2.79], "Ti": [2.76, 2.87, 2.9, 3.3]}, "guest_Voronoi_volume_A3": 17.3, "largest_move_of_the_host_A": 0.61, "guest_Bader_charge_e": 1.1, "guest_Hirshfeld_moment_muB": 0.44, "segregation_energy_eV": -1.0}}, {"form": "in place of Si, 3.1 Å from the plane (the tightest site)", "such_places_per_nm2": 1.27, "r²SCAN": {"site_without_the_guest": {"neighbours": "5 Si at a mean 2.70 Å and 6 Ti at a mean 2.65 Å", "Voronoi_volume_A3": 13.6}, "guest_to_neighbours_A": {"Si": [2.55, 2.6, 2.67, 2.7, 2.81, 3.12], "Ti": [2.6, 2.62, 2.76, 2.81, 2.82, 3.16]}, "guest_Voronoi_volume_A3": 14.6, "largest_move_of_the_host_A": 0.55, "guest_Bader_charge_e": 0.89, "guest_Hirshfeld_moment_muB": 0.17, "segregation_energy_eV": 0.11}}], "lowest_form": {"segregation_energy_eV": {"r²SCAN": -2.39, "PBEsol": -2.27, "RPBE": -2.18}, "agreement": "The methods agree on the sign. In r²SCAN, PBEsol and RPBE the interface binds the guest. They span 0.21 eV, or 9% of the largest."}, "cohesion": {"method": "The cell is parted between its two materials by 13 Å of vacuum, with a dipole correction, and relaxed. The change in the work of separation is the guest's energy on the faces less that in its lowest form at the interface (Rice and Wang's measure), so a positive one strengthens it and a negative one embrittles it. This is ideal brittle parting, with no plasticity, and it matters only as far as the guest gathers there. r²SCAN relaxed 4 of the potential's forms on the faces. The two materials stay joined at the cell's second interface.", "lab_check": "This sort missed its lab check, of the sign of a guest's effect on adhesion. With the guest in the lowest form that counted on either face, r²SCAN (in some cases r²SCAN+rVV10) had the right sign in 12 of 13 cases where it lowers a measured adhesion, and in 6 of 11 where it raises one (3 of 11 before we found values on oxides' faces unsound, and stopped counting them). With the guest kept on the wire's face those were 9 of 13 and 9 of 11. Most of the measurements are loose, and a bare face can be far more reactive than a real one.", "doubts": ["Some of these results are doubtful; see the notes after them."], "with_the_guest_on_the_face_of_the_wire": {"form": "in place of Si, 2.3 Å beneath the outermost plane of the face of TiSi2", "r²SCAN": {"site_without_the_guest": {"neighbours": "6 Si at a mean 2.74 Å and 4 Ti at a mean 2.77 Å", "Voronoi_volume_A3": 17.6}, "guest_off_that_site_A": 0.41, "guest_to_neighbours_A": {"Si": [2.67, 2.68, 2.68, 2.68, 2.69, 2.82], "Ti": [2.87, 2.92, 2.93, 3.03]}, "guest_Voronoi_volume_A3": 18.9, "largest_move_of_the_host_A": 0.25, "guest_Bader_charge_e": 1.2, "guest_Hirshfeld_moment_muB": 0.27, "change_in_work_function_eV": -0.04, "segregation_energy_eV": -1.93}, "PBEsol": {"guest_Hirshfeld_moment_muB": 0.01}, "RPBE": {"guest_Hirshfeld_moment_muB": 0.01}, "change_in_work_of_separation_eV_per_guest": {"r²SCAN": 0.46, "PBEsol": 0.41, "RPBE": 0.39}, "at_this_coverage": {"r²SCAN": {"J_m2": 0.09, "percent_of_the_clean_work": 2.6}}, "agreement": "The methods agree on the sign. In r²SCAN, PBEsol and RPBE it raises the work of this parting, which may not be the easiest. They span 0.07 eV, or 15% of the largest."}, "with_the_guest_on_the_face_of_the_other_material": "No form there counted, so there's no value, though that parting may be the easier one.", "notes_on_the_results": {"doubts": ["In r²SCAN, PBEsol and RPBE, on the faces, the cell without the guest is magnetic, and the guest can change its moments.", "The clean TiSi2 parts more easily within itself, so this isn't where the joint would break, and its own atoms may also gain by staying on the other face.", "So its faces are metastable, and the value of a guest that disturbs them is unsure by up to about 1.1 eV."]}}, "structure": {"about": "The lowest form at the interface, relaxed in r²SCAN, in Å, from the guest outwards. The interface is normal to z.", "cell": [[9.515, 0.0, 0.0], [4.715, 8.265, 0.0], [1.303, 1.547, 25.13]], "atoms": "Ti 0.00 0.00 0.00; Si 1.76 0.42 1.93; Si 0.15 2.64 -0.16; Si 0.60 -1.77 1.88; Si -1.18 0.40 -2.43; Si 2.23 -1.51 -0.55; Ti -2.59 1.03 -0.30; Ti 2.50 1.29 -0.28; Si -2.30 -1.66 -0.26; Si -1.58 1.51 1.86; Ti 1.13 -0.97 -2.60; Ti 0.01 -3.05 -0.27; Si 1.10 1.69 -2.43; Si -1.22 -2.33 -2.46; N 0.03 -1.74 3.63; Ti 3.27 -1.68 1.67; N 1.57 0.98 3.65; N -1.56 1.07 3.63; Al -0.02 0.09 4.19; Ti -1.16 3.17 -2.49; Si -3.68 -1.33 1.70; Si -0.69 3.88 1.85; Si 3.55 0.42 -2.50; Ti -3.60 -0.99 -2.48; Si -2.41 3.86 -0.51; Si 2.33 3.99 -0.31; Si 1.19 -3.70 -2.53; Si -3.59 1.78 -2.52; Si 1.20 0.45 -4.65; Ti -1.19 -0.96 -4.64; Si -4.93 -0.37 -0.40; N -3.14 -1.70 3.49; Ti 4.66 1.04 1.70; Si -1.25 1.73 -4.61; Al -1.59 -2.65 4.06; Al 1.54 2.85 4.10; N -0.04 3.80 3.59; Al -3.18 0.12 4.16; Si 3.59 3.42 1.70; Al 1.65 -2.67 4.22; N 3.23 -1.77 3.79; Al 3.21 0.05 4.22; Ti 3.51 3.18 -2.47; Si 1.15 -2.37 -4.68; Al -1.63 2.90 4.24; Si 4.84 2.54 -0.39; Ti -4.72 -3.00 -0.33; Si -3.52 -3.68 -2.49; Ti 1.16 3.15 -4.59; Si -3.55 0.41 -4.64; Ti 3.55 -0.96 -4.64; N 3.10 3.77 3.50; Si -1.15 -3.71 -4.62; Si 3.51 1.78 -4.63; N -0.02 0.11 6.08; N 4.75 1.02 3.75; Si -3.59 -2.36 -4.62; N -1.59 -2.64 6.00; Al -4.70 -2.63 4.18; Al -0.01 -1.74 6.62; N 1.56 2.86 6.02; N -3.17 0.10 6.07; N 1.59 -2.63 6.12; Ti -0.02 1.07 -6.78; Al 1.58 1.03 6.62; N 3.16 0.11 6.12; Si -5.98 -2.34 -2.52; Al -1.60 1.02 6.64; Al 4.70 2.85 4.18; N -1.60 2.87 6.12; Si 0.03 -1.64 -6.80; Si 2.33 -0.31 -6.77; Si -2.43 -0.30 -6.80; Ti 6.17 3.64 1.72; Al -3.15 -1.72 6.66; Al 3.19 -1.73 6.64; Si 2.38 2.47 -6.75; Si -2.36 2.43 -6.79; Al -0.01 3.80 6.63; Ti -2.38 -3.05 -6.75; Ti 2.39 -3.07 -6.75; Si -0.03 -4.44 -6.76; N -4.71 -2.64 6.09; Ti 5.92 3.14 -4.65; N 4.69 2.86 6.10; Al 4.74 1.03 6.64; Al 3.13 3.80 6.61; N 6.28 3.77 3.80; Ti 4.73 1.09 -6.75; Si -5.91 -3.72 -4.63; Si -4.74 -1.65 -6.72; N -0.02 -1.73 8.52; N 1.58 1.04 8.51; N -1.62 1.03 8.52; Si -0.06 -0.32 -8.97; Al -0.02 0.11 9.03; Si 0.03 2.47 -8.92; Ti 2.37 1.08 -8.91; N -3.17 -1.71 8.57; N 3.19 -1.71 8.57; N -0.02 3.82 8.52; Si 2.39 -1.67 -8.87; Si -2.31 -1.66 -8.91; Si -4.77 -4.49 -6.71; Ti -2.38 1.07 -9.02; Ti 0.00 -3.07 -8.92; Al 1.58 -2.64 9.07; Al -1.62 2.89 9.01; Al 1.56 2.88 9.03; Al -1.59 -2.63 9.12; Al 3.16 0.12 9.13; Al -3.18 0.13 9.15; N 3.14 3.81 8.51; N 4.75 1.03 8.56; Al 6.29 3.79 6.60; Si -4.78 -0.33 -8.86; Si -2.41 -4.45 -8.88; Si 4.79 2.47 -8.90; Ti -4.74 -3.07 -8.77; Al 4.72 2.89 9.06; Al -4.75 -2.64 9.15; N -0.03 0.12 10.89; Ti 1.24 -1.03 -11.04; N 6.30 3.80 8.50; Si 1.23 1.80 -11.12; N 1.55 2.89 10.89; N -1.64 2.90 10.87; N 1.57 -2.63 10.99; N -1.60 -2.63 11.02; Si -1.26 -2.48 -11.12; Si -1.24 0.41 -11.40; Ti -1.23 3.18 -10.99; N 3.14 0.14 11.11; N -3.19 0.15 11.10; Si 3.56 0.24 -11.01; Ti -3.61 -1.02 -10.98; Al 0.00 -1.68 11.55; Al -1.52 1.11 11.52; Si 1.35 -3.67 -11.00; Al 1.48 1.10 11.54; Si -3.77 1.78 -11.11; Ti 3.53 3.15 -10.98; Al -0.03 3.70 11.53; Si -3.66 -3.69 -10.98; Al 3.13 -1.72 11.65; Al -3.16 -1.71 11.69; Si -7.15 -4.46 -8.87; N 4.72 2.91 10.97; N -4.77 -2.64 11.12; Al 3.12 3.78 11.54; Si -5.88 -2.41 -10.87; Al 4.73 1.11 11.63; Al 6.33 3.79 11.50"}, "run_times": ["relaxations with the learned potential PET-MAD, which propose the guest's sites, 3 runs (96 to 153 atoms): 223 to 541 s each on 16 vCPUs (AMD EPYC).", "r²SCAN relaxation, 15 runs (96 to 153 atoms): 71 to 1,716 s each on 8 vCPUs (AMD EPYC, Intel Xeon).", "r²SCAN single point, with a search for lower electronic states, in the DFT code, 2 runs (96 atoms): 318 to 568 s each on 8 vCPUs (AMD EPYC, Intel Xeon).", "PBEsol stresses of the perfect crystal, for its lattice, in the DFT code (6 atoms): 76 s on 16 vCPUs (AMD EPYC).", "PBEsol single point, with a search for lower electronic states, in the DFT code, 2 runs (96 atoms): 182 to 204 s each on 8 vCPUs (AMD EPYC).", "RPBE stresses of the perfect crystal, for its lattice, in the DFT code (6 atoms): 59 s on 16 vCPUs (AMD EPYC).", "RPBE single point, with a search for lower electronic states, in the DFT code, 2 runs (96 atoms): 148 to 253 s each on 8 vCPUs (AMD EPYC).", "r²SCAN single point, with a search for lower electronic states, in the DFT code, 5 runs (153 atoms): 48 to 283 s each on one H100.", "r²SCAN relaxation, 2 runs (153 atoms): 18 to 38 s each on one H100.", "r²SCAN single point, with a search for lower electronic states, in the DFT code, 8 runs (153 atoms): 493 to 2,865 s each on 16 vCPUs (AMD EPYC, Intel Xeon).", "PBEsol single point, with a search for lower electronic states, in the DFT code (153 atoms): 711 s on 16 vCPUs (Intel Xeon).", "PBEsol single point, with a search for lower electronic states, in the DFT code, 4 runs (153 atoms): 33 to 115 s each on one H100.", "RPBE single point, with a search for lower electronic states, in the DFT code (153 atoms): 286 s on 16 vCPUs (Intel Xeon).", "RPBE single point, with a search for lower electronic states, in the DFT code, 4 runs (153 atoms): 29 to 69 s each on one H100.", "r²SCAN relaxation, 7 runs (153 atoms): 754 to 4,389 s each on 16 vCPUs (AMD EPYC, AMD EPYC 9755, Intel Xeon)."]}